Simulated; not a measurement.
{"formula": "Ti2Co2IrPtZn2", "space_group": "P-4m2", "property": "magnetic moments under pressure", "method": {"name": "r²SCAN, from cells of slightly less and more volume with the shape and atoms relaxed, at 0 K", "program": "dft", "known_error": "In our tests of r²SCAN on three strongly magnetic metals, the net moment's fall with pressure was within 12% of the measured one in two of them, but three times too small in YFe₂, and in 29 crystals whose d ln m/d ln V was 1 or more, another meta-GGA found no magnetic order in half, and typically differed by a factor of two in the rest."}, "notes": ["The values leave out spin–orbit coupling.", "The remaining notes are on the crystal's structure and ground state.", "r²SCAN can give a metal moments that are too large, or that the real one lacks, and can choose the wrong order."], "structure": {"cell": {"a": 4.24, "c": 6.014}, "sites": [["Ti", "2g", 0, 0.5, 0.2441], ["Co", "1a", 0, 0, 0], ["Co", "1c", 0.5, 0.5, 0.5], ["Ir", "1b", 0.5, 0.5, 0], ["Pt", "1d", 0, 0, 0.5], ["Zn", "2g", 0, 0.5, 0.7505]], "relaxed_in": "r²SCAN", "starting_structure": "a calculated one from the Open Quantum Materials Database"}, "values": {"log_moment_slope_with_log_volume": 1.57, "hydrostatic_bulk_modulus_GPa": 190}, "ground_state": {"method": "r²SCAN", "program": "dft", "energy_above_hull_meV_per_atom": 0, "magnetic_order": "antiferromagnetic"}, "notes_on_the_results": {"notes": ["With 2% less and more volume (steps of 0.02 in ln V), and the shape and atoms relaxed, in the same magnetic order, the pressure changes by +3.98 and −3.63 GPa, which is a bulk modulus of 190 GPa. Each 1% of volume changes a by 0.34% and c by 0.32%.", "The integral of the spin density's size, which is 0.47 μB per atom, changes by −3.19% when squeezed and by +3.10% when stretched, so d ln m/d ln V is 1.57."]}, "run_times": {"this_property": ["r²SCAN relaxation in a fixed cell, 6 runs (16 atoms, 392 k-points, spin-polarised): from 63 s (1 step) to 98 s (3 steps) on 16 vCPUs, summing to 8.0 min."]}}